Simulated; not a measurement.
{"formula": "Nb2C", "space_group": "P-3m1", "property": "phonon-limited electrical resistivity", "method": {"name": "Harmonic phonons and their coupling to the electrons by linear response in r²SCAN, without spin–orbit coupling, and then the Boltzmann equation, whose result our own script scales to the converged plasma energy", "program": "dft", "known_error": "In our tests it gave 0.35 to 1.6 times the measured resistivities of 37 compounds, and typically 0.85 times."}, "notes": ["The mesh of phonons stands for a supercell 12 Å wide. The electrons' smearing of 0.4 eV, with which the phonons were calculated, can hide a weak charge-density wave. For the sums over the Fermi surface, the phonons and their coupling were interpolated onto a much denser mesh.", "The resistivity that is given without an axis is the inverse of the conductivity's mean over directions, the mean free path is a mean too, and the plasma energy a root mean square.", "In our tests on 20 superconductors, λ in r²SCAN was typically 1.5 times the value inferred from experiment.", "The remaining notes are on the crystal's structure and ground state.", "A real form can lie above another if it is made at high pressure or temperature. DFT can also misrank two forms, as r²SCAN puts rutile above anatase, and hcp Co above bcc."], "caution": "Some of these results are doubtful; see the notes after them.", "values": {"resistivity_300K_microohm_cm": 23, "resistivity_by_axis_300K_microohm_cm": {"a": 25, "c": 21}, "resistivity_rise_300K_percent_per_K": 0.41, "resistivity_77K_microohm_cm": 2.5, "resistivity_of_8nm_wire_along_best_of_three_axes_300K_microohm_cm": 52, "current_weighted_mean_free_path_300K_nm": 13, "drude_lifetime_300K_fs": 22, "electronic_thermal_conductivity_by_wiedemann_franz_300K_W_per_m_K": 32, "plasma_energy_eV": 3.1, "plasma_energy_by_axis_eV": {"a": 3.0, "c": 3.3}, "root_mean_square_fermi_speed_1e6_m_per_s": 0.47, "states_of_both_spins_at_fermi_level_per_eV_per_atom": 0.24, "electron_phonon_coupling_lambda": 0.21, "transport_electron_phonon_coupling": 0.21, "phonon_energy_below_which_half_of_the_transport_coupling_lies_meV": 24, "phonon_energy_below_which_half_of_the_resistivity_at_77K_lies_meV": 20}, "measured": ["Measured on Nb2C (hcp, P63/mmc): resistivity 65 μΩ cm (298 K)."], "structure": {"cell": {"a": 3.133, "c": 4.983}, "sites": [["Nb", "2d", "1/3", "2/3", 0.2504], ["C", "1a", 0, 0, 0]], "relaxed_in": "r²SCAN", "starting_structure": "a calculated one from the Materials Project"}, "ground_state": {"method": "r²SCAN", "program": "dft", "energy_above_hull_meV_per_atom": 11, "magnetic_order": "none"}, "notes_on_the_results": {"notes": ["The density of states is averaged over much less than 0.1 eV, and a mean over that range differs from it.", "In μΩ cm, the resistivity is 1207 times the transport coupling, λ_tr, over the square of the plasma energy in eV, times 0.86 for how fully 300 K excites the phonons, and times 1.03 for the rest: the current favours the states that scatter least, and the bands change within kT of the Fermi level. The rise with temperature and the value at 77 K are by Ziman's formula, which at 77 K lay 10 to 80% above the full Boltzmann equation in our tests.", "The wire is a square one along c, the best of three directions at right angles, whose walls scatter every electron diffusely. Wires in other directions may differ: in our two tests on cubic metals, they gave up to 7% more in NiAl, and about twice as much in ReO₃.", "The mean free path isn't scaled to the converged plasma energy, and its convergence with the mesh for the Fermi surface wasn't checked. With an eighth of the points on the mesh for the Fermi surface, the resistivity comes out within 1%, and the wire's differs by 9%. The full mesh's density of states is within 3% of the converged one. The phonons' own mesh wasn't refined. At q = (0, 0, 0.5) and q = (0.5, 0, 0.5) in the reciprocal axes of the cell that is given, where a distortion would double the primitive cell, the phonons are merely interpolated, so an instability there could be missed.", "The remaining notes are on the crystal's structure and ground state.", "The crystal lies 11 meV per atom above another structure of this formula, one from the Materials Project in space group Pnma."]}, "run_times": {"this_property": ["r²SCAN single point (3 atoms, 243 k-points): 4 s on 4 vCPUs (AMD EPYC).", "r²SCAN relaxation (3 atoms, 1,125 k-points, 3 steps): 7 s on 4 vCPUs (AMD EPYC).", "r²SCAN relaxation (3 atoms, 6,048 k-points, 3 steps): 7 s on 16 vCPUs (AMD EPYC).", "r²SCAN DFPT electron–phonon coupling with its ground state, Boltzmann resistivity and Eliashberg equations (3 atoms, 972 k-points, 36-point q-mesh, 18,432-point fine k- and q-mesh): 48 min on 16 vCPUs (AMD EPYC).", "Together these used 13 vCPU-hours."]}}